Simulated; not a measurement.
{"formula": "K3PaPu3Se8", "space_group": "R-3m", "property": "a calculation that gave no result", "of": {"calculation": "a fit to the energies of spin orders", "settings": {"transition": "Curie"}}, "method": {"name": "a fit to the energies of spin orders, for the crystal as relaxed in r²SCAN+rVV10", "program": "The DFT code for the ground state"}, "notes": ["The remaining notes are on the crystal's structure and ground state.", "Few compounds of Pa have been made, so a missing competing phase is likelier than usual.", "A partly filled 5f shell has several states in r²SCAN, and a calculation can end in one that is up to 0.1 eV per atom above the lowest, with another gap and another ranking of the magnetic orders.", "The ground state's moments on protactinium and plutonium are the spins alone, without the orbital moments that spin–orbit coupling brings. The real moments on protactinium and plutonium, and their order, may be quite different, or they may vanish.", "r²SCAN puts the filled 5f levels of protactinium and plutonium too high and the empty ones too low, so the real gap may be much wider than r²SCAN's.", "r²SCAN+rVV10 can choose the wrong magnetic order, or give one to a crystal that really has none."], "caution": "The crystal's structure or ground state is in some doubt; see the notes after the results.", "structure": {"cell": {"a": 8.524, "c": 22.771}, "sites": [["K", "9d", 0.5, 0, 0.5], ["Pa", "3a", 0, 0, 0], ["Pu", "9e", 0.5, 0, 0], ["Se", "6c", 0, 0, 0.2639], ["Se", "18h", 0.1627, 0.8373, 0.0685]], "relaxed_in": "r²SCAN+rVV10", "starting_structure": "a calculated one from the Alexandria database"}, "ground_state": {"method": "r²SCAN+rVV10", "program": "dft", "energy_above_hull_meV_per_atom": 11, "magnetic_order": "ferromagnetic", "kind_of_order_is_decided_in_this_method": false}, "notes_on_the_results": {"notes": ["The calculation in r²SCAN+rVV10 gave no ordering temperature. The couplings were to be fitted to the energies of collinear orders. 14 runs were made, in cells of up to 30 atoms, of which 6 are left out, for moments that changed their sizes or directions. The k-meshes have 24 to 50 points. That leaves too few to fix the couplings, so there are no values. Spins that turn over or change size with their order don't follow a Heisenberg model.", "The remaining notes are on the crystal's structure and ground state.", "The magnetic order is undecided, since the lowest states are too close to rank with confidence."]}, "run_times": {"this_calculation": ["r²SCAN+rVV10 single point, 14 runs (spin-polarised): from 64 s (15 atoms, 50 k-points) to 28 min (30 atoms, 24 k-points) on 16 vCPUs, summing to 82 min."]}}